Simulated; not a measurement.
{"formula": "Co3Se4", "space_group": "C2/m", "property": "relaxed structure and formation energy", "method": {"name": "r²SCAN", "program": "dft", "known_error": "On magnetic metals in our tests, it missed measured formation enthalpies by 0.08 eV per atom and volumes by 2% on average. Its competing phases and elements may have used one too. Put on one zero, their energies agreed within 0.13 meV per atom in nine of ten, but about one magnetic run in fifty ended in another state."}, "notes": ["A learned potential took the relaxation's first steps, and DFT finished it. No distortion of lower symmetry was looked for, except any that an order of spins or orbitals brings, so the crystal may be unstable against one.", "The hull is built from a list of measured and predicted phases of these elements, in the same method. Most of those were relaxed by a learned potential and then loosely by DFT, which in a few left the potential's cell as it was.", "In our tests the cohesive energies of 22 transition metals missed by 0.4 eV per atom on average, and a compound carries its elements' errors in proportion.", "A label such as Co1 counts that element's sites, in the structure's order.", "The formation energy is relative to ferromagnetic fcc Co (lower in r²SCAN than its usual form) and trigonal Se.", "A real form can lie above another if it is made at high pressure or temperature. DFT can also misrank two forms, as r²SCAN puts rutile above anatase, and hcp Co above bcc.", "r²SCAN can give a metal moments that are too large, or that the real one lacks, and can choose the wrong order."], "caution": "Some of these results are doubtful; see the notes after them.", "values": {"formation_energy_eV_per_atom": -0.304, "energy_above_hull_meV_per_atom": 36, "cohesive_energy_eV_per_atom": 3.77, "band_gap_eV": 0.0, "states_at_fermi_level_per_eV_per_atom": 0.1, "unenhanced_sommerfeld_coefficient_mJ_per_K2_per_mol_of_atoms": 0.25, "density_g_per_cm3": 6.93, "volume_Å3_per_atom": 16.88, "magnetic_order": "antiferromagnetic", "kind_of_order_is_decided_in_this_method": true, "net_moment_μB_per_formula_unit": 0.0, "dimensions_of_bonding": 3, "is_polar": false, "nearest_neighbours_Å": {"Co–Se": 2.36}, "neighbours": {"Co1": "6 Se (2 at 2.48 and 4 at 2.53 Å) and 2 Co at 2.72 Å [CoSe₆ octahedron]", "Co2": "6 Se at 2.36 to 2.44 Å and 1 Co at 2.72 Å [CoSe₆ octahedron, angles 82 to 98°]", "Se1": "4 Co (2 at 2.36, 1 at 2.37 and 1 at 2.48 Å)", "Se2": "5 Co (1 at 2.43, 2 at 2.44 and 2 at 2.53 Å)"}, "lowest_mixture_of_other_formulas": [{"formula": "Co2Se3", "space_group": "P-31c", "share_of_atoms": 0.714, "formation_energy_eV_per_atom": -0.323, "structure_is_from": "OQMD"}, {"formula": "CoSe", "space_group": "F-43m", "share_of_atoms": 0.286, "formation_energy_eV_per_atom": -0.304, "structure_is_by_analogy": true}], "energy_above_that_mixture_meV_per_atom": 14}, "measured": ["Measured at an unlisted temperature: a = 12.100 Å, b = 3.570 Å, c = 6.183 Å and β = 120.73° (Solid State Sciences, 2004; COD 9012803). The relaxed volume is 2.9% larger. In the measured cell, the relaxed fractional coordinates put every atom within 0.15 Å of its measured place.", "Measured on Co3Se4 (bornhardtite, Fd-3m): density 6.17 g/cm³.", "Measured on Co0.75Se (alloy, γ): formation enthalpy -54.5 kJ/mol, or -0.323 eV/atom (298.15 K, recalculated from 700 K with estimated heat capacity, electrochemical cell EMF).", "Measured on Co0.75Se (alloy, γ): formation enthalpy -71.4 kJ/mol (873 K result recalculated to 298 K with estimated heat capacity, isopiestic vapour pressure).", "Measured: volume 16.40 Å³/atom (diffraction).", "Measured: volume 16.29 Å³/atom (diffraction)."], "structure": {"cell": {"a": 12.323, "b": 3.57, "c": 6.181, "beta": 119.66}, "sites": [["Co", "2a", 0, 0, 0], ["Co", "4i", 0.2544, 0, 0.2438], ["Se", "4i", 0.1337, 0, 0.8035], ["Se", "4i", 0.3633, 0, 0.6968]], "relaxed_in": "r²SCAN", "before_relaxation": {"source": "a measured one from the Crystallography Open Database", "space_group": "C2/m", "cell": {"a": 12.1, "b": 3.57, "c": 6.183, "beta": 120.73}, "sites": [["Co", "2a", 0, 0, 0], ["Co", "4i", 0.2606, 0, 0.2406], ["Se", "4i", 0.1201, 0, 0.7848], ["Se", "4i", 0.3662, 0, 0.7063]]}}, "notes_on_the_results": {"notes": ["The states at the Fermi level are averaged over about 0.1 eV. Its bands overlap so little that this average may be what gives it most of them, so they and the Sommerfeld coefficient are only rough.", "The crystal lies 36 meV per atom above another structure of this formula, one from the Materials Project in space group Fd-3m. That structure has a formation energy of −0.339 eV per atom and 17.8 Å³ per atom, and is listed with 14 atoms in its primitive cell. On its own mesh of k-points, that structure's gap is 0.4 eV in r²SCAN (a full calculation may find another magnetic order, and a gap that differs by about 1 eV). The Materials Project or the COD lists a sample in that space group.", "It has no gap, as the valence and conduction bands overlap, by at least 0.17 eV.", "Its bands, in r²SCAN, touch or overlap only slightly, and that functional can close a real gap."]}, "run_times": {"relaxation_and_ground_state": ["r²SCAN single point, 2 runs (7 atoms): 10 s (384 k-points, light settings) and 11 s (96 k-points, spin-polarised) on 4 vCPUs (AMD EPYC).", "r²SCAN single point, 23 runs (spin-polarised): from 10 s (7 atoms, 384 k-points, light settings) to 52 s (14 atoms, 240 k-points, light settings) on 16 vCPUs, summing to 8.0 min.", "r²SCAN relaxation, 3 runs: from 11 s (7 atoms, 324 k-points, 7 steps) to 35 s (14 atoms, 180 k-points, spin-polarised, 6 steps) on 16 vCPUs (AMD EPYC), summing to 66 s.", "r²SCAN single point, 2 runs (7 atoms, 324 k-points, spin-polarised, light settings): 27 s to 2.8 min each on 16 vCPUs.", "r²SCAN single point with band energies, 3 runs (14 atoms, 384 k-points, spin-polarised): from 45 s (bands at 67 k-points) to 98 s (bands at 474 k-points) on 16 vCPUs (AMD EPYC), summing to 3.2 min.", "Together these used 4.2 vCPU-hours."]}}